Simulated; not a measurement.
{"formula": "Zr3Tc", "space_group": "Immm", "property": "relaxed structure and formation energy", "method": {"name": "r²SCAN", "program": "dft", "known_error": "On alloys and other crystals with few anions or none in our tests, it missed measured formation enthalpies by 0.05 eV per atom and volumes by 1.5% on average. Its competing phases and elements may have used any of our builds. Put on one zero, their energies agreed within 0.13 meV per atom in nine of ten, but about one magnetic run in fifty ended in another state."}, "notes": ["A learned potential took the relaxation's first steps, and DFT finished it. No distortion of lower symmetry was looked for, except any that an order of spins or orbitals brings, so the crystal may be unstable against one.", "The hull is built from a list of measured and predicted phases of these elements, in the same method. Most of those were relaxed by a learned potential and then loosely by DFT, which in a few left the potential's cell as it was.", "In our tests the cohesive energies of 22 transition metals missed by 0.4 eV per atom on average, and a compound carries its elements' errors in proportion.", "The density takes Tc's mass number as 98.", "The states at the Fermi level are averaged over about 0.1 eV.", "A label such as Zr1 counts that element's sites, in the structure's order.", "The formation energy is relative to ω-Zr (lower in r²SCAN than its usual form) and hcp Tc.", "Our list of phases has no other structure of this formula, so none was compared.", "Technetium has no stable isotope, so this crystal is radioactive."], "structure": {"cell": {"a": 3.366, "b": 4.925, "c": 9.938}, "sites": [["Zr", "2a", 0, 0, 0], ["Zr", "4j", 0.5, 0, 0.2849], ["Tc", "2c", 0.5, 0.5, 0]], "relaxed_in": "r²SCAN", "before_relaxation": {"source": "a calculated one from the Alexandria database", "space_group": "Immm", "cell": {"a": 3.369, "b": 4.933, "c": 9.92}, "sites": [["Zr", "2a", 0, 0, 0], ["Zr", "4j", 0.5, 0, 0.2817], ["Tc", "2c", 0.5, 0.5, 0]]}}, "values": {"formation_energy_eV_per_atom": -0.235, "energy_above_hull_meV_per_atom": 4, "cohesive_energy_eV_per_atom": 6.07, "band_gap_eV": 0.0, "states_at_fermi_level_per_eV_per_atom": 0.84, "unenhanced_sommerfeld_coefficient_mJ_per_K2_per_mol_of_atoms": 1.98, "density_g_per_cm3": 7.49, "volume_Å3_per_atom": 20.59, "magnetic_order": "none", "dimensions_of_bonding": 3, "is_polar": false, "nearest_neighbours_Å": {"Zr–Tc": 2.72}, "neighbours": {"Zr1": "4 Tc at 2.98 Å and 10 Zr (4 at 3.26, 4 at 3.29 and 2 at 3.37 Å)", "Zr2": "2 Tc at 2.72 Å (76° apart) and 10 Zr at 3.06 to 3.37 Å", "Tc": "8 Zr (4 at 2.72 and 4 at 2.98 Å)"}, "shortest_distances_of_other_pairs_Å": {"Tc–Tc": 3.37}, "lowest_mixture_of_other_formulas": [{"formula": "Zr4Tc", "space_group": "I4/m", "share_of_atoms": 0.625, "formation_energy_eV_per_atom": -0.199, "structure_is_from": "Alexandria"}, {"formula": "Zr2Tc", "space_group": "Cmcm", "share_of_atoms": 0.375, "formation_energy_eV_per_atom": -0.308, "structure_is_from": "OQMD"}], "energy_above_that_mixture_meV_per_atom": 4}, "notes_on_the_results": {"notes": ["The relaxed crystal is itself among the listed phases, one from Alexandria.", "No lower state came from starting with parallel or opposed spins."]}, "run_times": {"relaxation_and_ground_state": ["The learned potential PET-MAD, first guess at the structure, which DFT may not use (4 atoms): 12 s on 4 vCPUs (AMD EPYC).", "r²SCAN single point, 17 runs: from 3 s (4 atoms, 432 k-points, light settings) to 23 s (8 atoms, 240 k-points, spin-polarised, light settings) on 4 vCPUs, summing to 3.5 min.", "r²SCAN relaxation (4 atoms, 480 k-points, 6 steps): 13 s on 4 vCPUs (Intel Xeon 6975P-C).", "r²SCAN relaxation (4 atoms, 2,560 k-points, 5 steps): 14 s on 16 vCPUs (Intel Xeon 6975P-C).", "r²SCAN single point with band energies (4 atoms, 540 k-points, bands at 408 k-points): 18 s on 4 vCPUs (Intel Xeon Platinum 8488C).", "Together these used 21 vCPU-minutes."]}}